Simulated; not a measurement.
{"formula": "ZnGa3Al", "space_group": "P-1", "property": "electric field gradients and quadrupole couplings", "method": {"name": "r²SCAN", "program": "dft", "known_error": "In our tests on 74 crystals, 83 quadrupole couplings of various elements lay typically 10% from the measured ones, and within 25% four times in five, though small ones can be far off."}, "notes": ["The gradients are for atoms at rest. Vzz is the tensor's principal value of largest size. A coupling is the size of eQVzz/h, for the isotope's tabulated quadrupole moment Q (Stone, IAEA, INDC(NDS)-0833, 2021). A site's number counts its element's sites in the structure's order."], "caution": "Some of these results are doubtful; see the notes after them.", "structure": {"cell": {"a": 5.158, "b": 5.429, "c": 6.967, "alpha": 115.91, "beta": 94.63, "gamma": 97.84}, "sites": [["Zn", "2i", 0.0869, 0.3976, 0.217], ["Ga", "2i", 0.0891, 0.8893, 0.1994], ["Ga", "2i", 0.2977, 0.3662, 0.5905], ["Ga", "2i", 0.4851, 0.2481, -0.0001], ["Al", "2i", 0.2942, 0.8638, 0.5845]], "relaxed_in": "r²SCAN", "starting_structure": "a calculated one from the Alexandria database"}, "values": {"sites": {"Zn": {"Vzz_1e21_V_per_m2": -3.09, "asymmetry": 0.53, "isotope": "67Zn", "quadrupole_coupling_size_MHz": 9.13, "highest_NQR_line_MHz": 2.61}, "Ga1": {"Vzz_1e21_V_per_m2": -4.57, "asymmetry": 0.88, "isotope": "69Ga", "quadrupole_coupling_size_MHz": 18.9, "highest_NQR_line_MHz": 10.6}, "Ga2": {"Vzz_1e21_V_per_m2": -6.21, "asymmetry": 0.16, "isotope": "69Ga", "quadrupole_coupling_size_MHz": 25.7, "highest_NQR_line_MHz": 12.9}, "Ga3": {"Vzz_1e21_V_per_m2": -6.26, "asymmetry": 0.07, "isotope": "69Ga", "quadrupole_coupling_size_MHz": 25.9, "highest_NQR_line_MHz": 12.9}, "Al": {"Vzz_1e21_V_per_m2": -1.75, "asymmetry": 0.22, "Vzz_axis": "at 36° to its shortest bond (to Zn)", "isotope": "27Al", "quadrupole_coupling_size_MHz": 6.22, "highest_NQR_line_MHz": 1.85}}}, "ground_state": {"method": "r²SCAN", "program": "dft", "energy_above_hull_meV_per_atom": 102, "magnetic_order": "none"}, "notes_on_the_results": {"notes": ["By Löwdin's projections, Al's p orbital along the axis of Vzz holds 0.74 electrons, and the two across it 0.64 each on average. These counts move charge from anions to cations, so they compare only between sites with like neighbours, and to about 0.03 electron. In our tests an imbalance of under 0.2 electron followed the gradient poorly.", "At Zn, Ga1, Ga2 and Ga3, a coarser mesh of k-points may change the gradient by up to a quarter, or by 0.04 × 10²¹ V/m² where it is small.", "Where the asymmetry is near 1, Vzz's sign and axis say little."]}, "run_times": {"this_property": ["r²SCAN single point with electric field gradients, 2 runs (10 atoms): 32 s (1,200 k-points) and 74 s (2,496 k-points) on 16 vCPUs (AMD EPYC).", "r²SCAN single point (10 atoms, 560 k-points): 26 s on 16 vCPUs (AMD EPYC).", "Together these used 35 vCPU-minutes."]}}